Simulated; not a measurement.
{"series": "Core levels after adsorption of the disubstituted silanes, SiH2X2, on bare Si(100), with buckled dimers (p(2×2))", "what_changes": "the group X", "about": "These values are gathered from the members' own records, and the series may have further members that aren't given here. A pair of members is compared in the methods that have both. The methods disagree on it if two put it in opposite orders, each by more than any stated margin, and it's otherwise too close to tell if one is within that margin. Signs are counted likewise. A percentage is null where the mean size is within the margin. Agreement between methods doesn't show that they're right.", "quantities": [{"quantity": "Si 2p3/2 binding energy from the clean face's vacuum level, in eV", "methods_and_checks": ["Plane-wave PAW DFT in VASP 6.6.1, as the difference of total energies with and without a core hole, corrected on a surface for the hole's periodic images. Each functional takes the same structure, which r²SCAN+rVV10 in our DFT code relaxed, mostly from a learned potential's proposal. Each element's binding energies are tied to one measured line, so the functionals' agreement on their size shows little, and it's their changes between members that test them. The runs have a frozen core, and on our test molecules r²SCAN's 2p shifts of Al, Si, P and S were on average 6 to 7% larger than all-electron PySCF's, by up to 0.6 eV, and some metals' were off by as large a share or more. A small shift whose initial- and final-state parts nearly cancel can be off by a larger one. A member with unlike atoms of an element gives the sort that its note names. Unless the quantity names an element, that atom can be of another element from one member to the next, as the one that binds comes first. Outside metals each face has its own zero, its vacuum level, so a change of binding energy between faces includes that of their potentials, and spectra wouldn't show it as it stands. Members can differ in their site and coverage, and their own records have the known errors."], "members": [{"member": "SiH2I2", "note": "2p3/2 of Si in SiH2I2, bonded to 2 H and 2 I; its own record has a doubt; its sort is unchecked against measurements. Its energy was slow to settle, probably as electrons drifted into a level that the hole pulls down, so every functional's value may include some or all of that transfer.", "HSE06": 107.03, "PBEsol": 106.73}, {"member": "SiH2(NMe2)2", "note": "2p3/2 of Si in SiH2(NMe2)2, bonded to 2 H and 2 N, and to Si of the surface; its own record has a doubt; its sort is unchecked against measurements", "r²SCAN": 105.59, "HSE06": 105.68, "PBEsol": 105.5}, {"member": "SiH2(NEt2)2", "note": "2p3/2 of Si in SiH2(NEt2)2, bonded to 2 H and 2 N, and to Si of the surface; its own record has a doubt; its sort is unchecked against measurements", "r²SCAN": 105.39, "HSE06": 105.49, "PBEsol": 105.34}, {"member": "SiH2(NHtBu)2", "note": "2p3/2 of Si in SiH2(NHtBu)2, bonded to 2 H and 2 N; its sort is unchecked against measurements", "r²SCAN": 106.47, "HSE06": 106.51, "PBEsol": 106.3}]}, {"quantity": "shift of the named atom's line from the free molecule's, in eV", "methods_and_checks": ["Plane-wave PAW DFT in VASP 6.6.1, as the difference of total energies with and without a core hole, corrected on a surface for the hole's periodic images. Each functional takes the same structure, which r²SCAN+rVV10 in our DFT code relaxed, mostly from a learned potential's proposal. Each element's binding energies are tied to one measured line, so the functionals' agreement on their size shows little, and it's their changes between members that test them. The runs have a frozen core, and on our test molecules r²SCAN's 2p shifts of Al, Si, P and S were on average 6 to 7% larger than all-electron PySCF's, by up to 0.6 eV, and some metals' were off by as large a share or more. A small shift whose initial- and final-state parts nearly cancel can be off by a larger one. A member with unlike atoms of an element gives the sort that its note names. Unless the quantity names an element, that atom can be of another element from one member to the next, as the one that binds comes first. Outside metals each face has its own zero, its vacuum level, so a change of binding energy between faces includes that of their potentials, and spectra wouldn't show it as it stands. Members can differ in their site and coverage, and their own records have the known errors."], "members": [{"member": "SiH2I2", "note": "2p3/2 of Si in SiH2I2, bonded to 2 H and 2 I; counted from free SiH2I2's Si bonded to 2 H and 2 I; its own record has a doubt; its sort is unchecked against measurements. Its energy was slow to settle, probably as electrons drifted into a level that the hole pulls down, so every functional's value may include some or all of that transfer.", "HSE06": -1.04, "PBEsol": -1.24}, {"member": "SiH2(NMe2)2", "note": "2p3/2 of Si in SiH2(NMe2)2, bonded to 2 H and 2 N, and to Si of the surface; counted from free SiH2(NMe2)2's Si bonded to 2 H and 2 N; its own record has a doubt; its sort is unchecked against measurements", "r²SCAN": -0.75, "HSE06": -0.7, "PBEsol": -0.78}, {"member": "SiH2(NEt2)2", "note": "2p3/2 of Si in SiH2(NEt2)2, bonded to 2 H and 2 N, and to Si of the surface; counted from free SiH2(NEt2)2's Si bonded to 2 H and 2 N; its own record has a doubt; its sort is unchecked against measurements", "r²SCAN": -0.73, "HSE06": -0.67, "PBEsol": -0.73}, {"member": "SiH2(NHtBu)2", "note": "2p3/2 of Si in SiH2(NHtBu)2, bonded to 2 H and 2 N; counted from free SiH2(NHtBu)2's Si bonded to 2 H and 2 N; its sort is unchecked against measurements", "r²SCAN": 0.2, "HSE06": 0.2, "PBEsol": 0.09}]}, {"quantity": "shift from the substrate's own line, of a surface atom that the species has changed, in eV", "methods_and_checks": ["Plane-wave PAW DFT in VASP 6.6.1, as the difference of total energies with and without a core hole, corrected on a surface for the hole's periodic images. Each functional takes the same structure, which r²SCAN+rVV10 in our DFT code relaxed, mostly from a learned potential's proposal. Each element's binding energies are tied to one measured line, so the functionals' agreement on their size shows little, and it's their changes between members that test them. The runs have a frozen core, and on our test molecules r²SCAN's 2p shifts of Al, Si, P and S were on average 6 to 7% larger than all-electron PySCF's, by up to 0.6 eV, and some metals' were off by as large a share or more. A small shift whose initial- and final-state parts nearly cancel can be off by a larger one. A member with unlike atoms of an element gives the sort that its note names. Unless the quantity names an element, that atom can be of another element from one member to the next, as the one that binds comes first. Outside metals each face has its own zero, its vacuum level, so a change of binding energy between faces includes that of their potentials, and spectra wouldn't show it as it stands. Members can differ in their site and coverage, and their own records have the known errors."], "members": [{"member": "SiH2I2", "note": "2p3/2 of surface Si bonded to 3 Si, and to I of the species; its sort is unchecked against measurements", "r²SCAN": 0.6, "HSE06": 0.71, "PBEsol": 0.54}, {"member": "SiH2(NMe2)2", "note": "2p3/2 of surface Si bonded to 3 Si, and to N of the species; its own record has a doubt; its sort is unchecked against measurements", "r²SCAN": 0.67, "HSE06": 0.69, "PBEsol": 0.59}, {"member": "SiH2(NEt2)2", "note": "2p3/2 of surface Si bonded to 3 Si, and to N of the species; its own record has a doubt; its sort is unchecked against measurements", "r²SCAN": 0.45, "HSE06": 0.46, "PBEsol": 0.43}, {"member": "SiH2(NHtBu)2", "note": "2p3/2 of surface Si bonded to 3 Si, and to N of the species; its sort is unchecked against measurements", "r²SCAN": 0.75, "HSE06": 0.77, "PBEsol": 0.71}], "agreement": {"margin": 0.1, "all methods": {"on_each_member's_sign": {"agree": 4, "disagree": 0}, "on_each_pair's_order": {"agree": 3, "disagree": 0, "too_close_to_tell": 3}}, "HSE06 against r²SCAN": {"on_each_member's_sign": {"agree": 4, "disagree": 0}, "on_each_pair's_order": {"agree": 3, "disagree": 0, "too_close_to_tell": 3}, "mean_difference": 0.04, "mean_absolute_difference_as_percent_of_the_mean_size": 6.5, "mean_absolute_difference_in_changes_between_members_as_percent_of_their_mean_size": 30.9}, "PBEsol against r²SCAN": {"on_each_member's_sign": {"agree": 4, "disagree": 0}, "on_each_pair's_order": {"agree": 4, "disagree": 0, "too_close_to_tell": 2}, "mean_difference": -0.05, "mean_absolute_difference_as_percent_of_the_mean_size": 8.1, "mean_absolute_difference_in_changes_between_members_as_percent_of_their_mean_size": 20.6}}}, {"quantity": "N 1s binding energy from the clean face's vacuum level, in eV", "methods_and_checks": ["Plane-wave PAW DFT in VASP 6.6.1, as the difference of total energies with and without a core hole, corrected on a surface for the hole's periodic images. Each functional takes the same structure, which r²SCAN+rVV10 in our DFT code relaxed, mostly from a learned potential's proposal. Each element's binding energies are tied to one measured line, so the functionals' agreement on their size shows little, and it's their changes between members that test them. The runs have a frozen core, and on our test molecules r²SCAN's 2p shifts of Al, Si, P and S were on average 6 to 7% larger than all-electron PySCF's, by up to 0.6 eV, and some metals' were off by as large a share or more. A small shift whose initial- and final-state parts nearly cancel can be off by a larger one. A member with unlike atoms of an element gives the sort that its note names. Unless the quantity names an element, that atom can be of another element from one member to the next, as the one that binds comes first. Outside metals each face has its own zero, its vacuum level, so a change of binding energy between faces includes that of their potentials, and spectra wouldn't show it as it stands. Members can differ in their site and coverage, and their own records have the known errors."], "members": [{"member": "SiH2(NMe2)2", "note": "1s of N in SiH2(NMe2)2, bonded to 2 C and Si, and to Si of the surface; its own record has a doubt; its sort is unchecked against measurements", "r²SCAN": 404.38, "HSE06": 404.39, "PBEsol": 404.43}, {"member": "SiH2(NEt2)2", "note": "1s of N in SiH2(NEt2)2, bonded to 2 C and Si, and to Si of the surface; its own record has a doubt; its sort is unchecked against measurements", "r²SCAN": 403.98, "HSE06": 403.99, "PBEsol": 404.06}, {"member": "SiH2(NHtBu)2", "note": "1s of N in SiH2(NHtBu)2, bonded to H, C and Si, and to Si of the surface; its sort is unchecked against measurements", "r²SCAN": 404.69, "HSE06": 404.72, "PBEsol": 404.66}], "agreement": {"margin": 0.1, "all methods": {"on_each_member's_sign": {"agree": 3, "disagree": 0}, "on_each_pair's_order": {"agree": 3, "disagree": 0}}, "HSE06 against r²SCAN": {"on_each_member's_sign": {"agree": 3, "disagree": 0}, "on_each_pair's_order": {"agree": 3, "disagree": 0}, "mean_difference": 0.0167, "mean_absolute_difference_as_percent_of_the_mean_size": 0.0, "mean_absolute_difference_in_changes_between_members_as_percent_of_their_mean_size": 2.8}, "PBEsol against r²SCAN": {"on_each_member's_sign": {"agree": 3, "disagree": 0}, "on_each_pair's_order": {"agree": 3, "disagree": 0}, "mean_difference": 0.0333, "mean_absolute_difference_as_percent_of_the_mean_size": 0.0, "mean_absolute_difference_in_changes_between_members_as_percent_of_their_mean_size": 15.5}}}, {"quantity": "C 1s binding energy from the clean face's vacuum level, in eV", "methods_and_checks": ["Plane-wave PAW DFT in VASP 6.6.1, as the difference of total energies with and without a core hole, corrected on a surface for the hole's periodic images. Each functional takes the same structure, which r²SCAN+rVV10 in our DFT code relaxed, mostly from a learned potential's proposal. Each element's binding energies are tied to one measured line, so the functionals' agreement on their size shows little, and it's their changes between members that test them. The runs have a frozen core, and on our test molecules r²SCAN's 2p shifts of Al, Si, P and S were on average 6 to 7% larger than all-electron PySCF's, by up to 0.6 eV, and some metals' were off by as large a share or more. A small shift whose initial- and final-state parts nearly cancel can be off by a larger one. A member with unlike atoms of an element gives the sort that its note names. Unless the quantity names an element, that atom can be of another element from one member to the next, as the one that binds comes first. Outside metals each face has its own zero, its vacuum level, so a change of binding energy between faces includes that of their potentials, and spectra wouldn't show it as it stands. Members can differ in their site and coverage, and their own records have the known errors."], "members": [{"member": "SiH2(NMe2)2", "note": "1s of C in SiH2(NMe2)2, bonded to 3 H and N; its own record has a doubt; its sort is unchecked against measurements", "r²SCAN": 291.14, "HSE06": 291.13, "PBEsol": 291.02}, {"member": "SiH2(NEt2)2", "note": "1s of C in SiH2(NEt2)2, bonded to 2 H, N and C; its own record has a doubt; its sort is unchecked against measurements", "r²SCAN": 290.59, "HSE06": 290.6, "PBEsol": 290.52}, {"member": "SiH2(NHtBu)2", "note": "1s of C in SiH2(NHtBu)2, bonded to N and 3 C; the mean of 1 at 291.38 and 1 at 291.60 in r²SCAN; its sort is unchecked against measurements", "r²SCAN": 291.49, "HSE06": 291.54, "PBEsol": 291.5}], "agreement": {"margin": 0.1, "all methods": {"on_each_member's_sign": {"agree": 3, "disagree": 0}, "on_each_pair's_order": {"agree": 3, "disagree": 0}}, "HSE06 against r²SCAN": {"on_each_member's_sign": {"agree": 3, "disagree": 0}, "on_each_pair's_order": {"agree": 3, "disagree": 0}, "mean_difference": 0.0167, "mean_absolute_difference_as_percent_of_the_mean_size": 0.0, "mean_absolute_difference_in_changes_between_members_as_percent_of_their_mean_size": 6.7}, "PBEsol against r²SCAN": {"on_each_member's_sign": {"agree": 3, "disagree": 0}, "on_each_pair's_order": {"agree": 3, "disagree": 0}, "mean_difference": -0.06, "mean_absolute_difference_as_percent_of_the_mean_size": 0.0, "mean_absolute_difference_in_changes_between_members_as_percent_of_their_mean_size": 14.4}}}]}